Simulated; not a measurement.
{"formula": "La2Pd9In", "space_group": "Cmmm", "property": "electric field gradients and quadrupole couplings", "method": {"name": "r²SCAN", "program": "our DFT code", "known_error": "In our tests on 74 crystals, 83 quadrupole couplings of various elements lay typically 10% from the measured ones, and within 25% four times in five, though small ones can be far off."}, "notes": ["The gradients are for atoms at rest. Vzz is the tensor's principal value of largest size. A coupling is the size of eQVzz/h, for the isotope's tabulated quadrupole moment Q (Stone, IAEA, INDC(NDS)-0833, 2021). A site's number counts its element's sites in the structure's order.", "Spin–orbit coupling is left out, which can move the gradients at and beside In. In our tests it moved some heavy elements' by next to nothing, and Bi's in Bi₂Se₃ by over half."], "caution": "Some of these results are doubtful; see the notes after them.", "structure": {"cell": {"a": 5.428, "b": 9.217, "c": 9.081}, "sites": [["La", "4k", 0, 0, 0.2256], ["Pd", "2b", 0.5, 0, 0], ["Pd", "4e", 0.25, 0.25, 0], ["Pd", "4f", 0.25, 0.25, 0.5], ["Pd", "8n", 0, 0.3327, 0.2498], ["In", "2c", 0.5, 0, 0.5]], "relaxed_in": "r²SCAN", "starting_structure": "a guess, made by putting other elements into a known structure and scaling its cell"}, "values": {"sites": {"La": {"Vzz_1e21_V_per_m2": 11.9, "asymmetry": 0.07, "isotope": "139La", "quadrupole_coupling_size_MHz": 59.3, "highest_NQR_line_MHz": 12.7}, "Pd1": {"Vzz_1e21_V_per_m2": -9.01, "asymmetry": 0.83, "isotope": "105Pd", "quadrupole_coupling_size_MHz": 144, "highest_NQR_line_MHz": 39.1}, "Pd2": {"Vzz_1e21_V_per_m2": 9.43, "asymmetry": 0.97, "isotope": "105Pd", "quadrupole_coupling_size_MHz": 151, "highest_NQR_line_MHz": 40.0}, "Pd3": {"Vzz_1e21_V_per_m2": 8.21, "asymmetry": 0.42, "isotope": "105Pd", "quadrupole_coupling_size_MHz": 131, "highest_NQR_line_MHz": 38.0}, "Pd4": {"Vzz_1e21_V_per_m2": -7.7, "asymmetry": 0.29, "isotope": "105Pd", "quadrupole_coupling_size_MHz": 123, "highest_NQR_line_MHz": 36.3}, "In": {"Vzz_1e21_V_per_m2": 16.1, "asymmetry": 0.89, "Vzz_axis": "along a", "isotope": "115In", "quadrupole_coupling_size_MHz": 300, "highest_NQR_line_MHz": 46.7}}}, "ground_state": {"method": "r²SCAN", "program": "our DFT code", "energy_above_hull_meV_per_atom": 19, "magnetic_order": "none"}, "notes_on_the_results": {"notes": ["By Löwdin's projections, In's p orbital along the axis of Vzz holds 0.62 electrons, and the two across it 0.79 each on average. These counts move charge from anions to cations, so they compare only between sites with like neighbours, and to about 0.03 electron. In our tests an imbalance of under 0.2 electron followed the gradient poorly.", "The gradient at Pd1, Pd2, Pd3 and Pd4 is what is left of large parts that cancel. In our repeats of gradients over 0.3 × 10²¹ V/m² that passed our other checks, our DFT code's and VASP's sizes differed by over a quarter at 3 of 36 sites of Pd and 12 of 55 of Pt.", "At La, Pd1, Pd2, Pd3 and Pd4, a coarser mesh of k-points may change the gradient by up to a quarter, or by 0.04 × 10²¹ V/m² where it is small.", "Where the asymmetry is near 1, Vzz's sign and axis say little."]}, "run_times": {"this_property": ["Our DFT code, r²SCAN single point with electric field gradients (12 atoms, 864 k-points): 22 s on 16 vCPUs (AMD EPYC).", "Our DFT code, r²SCAN single point with electric field gradients (12 atoms, 384 k-points): 43 s on 4 vCPUs (AMD EPYC).", "Our DFT code, r²SCAN single point (12 atoms, 384 k-points): 59 s on 4 vCPUs (AMD EPYC).", "Together these used 13 vCPU-minutes."]}}